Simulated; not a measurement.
{"formula": "Ba2SnSbSe5", "space_group": "Cmc2_1", "property": "plasma frequency and Fermi velocity", "method": {"name": "r²SCAN+rVV10", "program": "The DFT code and BoltzTraP2 26.3.1", "known_error": "In our tests on 28 metals, its plasma frequencies missed the measured ones by 13% in the median and were mostly too high, most of all in the magnets Fe and FeSn, at 1.7 and 2.6 times the measured."}, "notes": ["BoltzTraP2 interpolated the bands from 204 irreducible k-points. The sums over the Fermi surface are at 300 K, without spin–orbit coupling. The plasma frequency is Drude's, unscreened. All electrons are taken to have one mean free path λ, which isn't calculated. Correlations that make electrons heavier are left out."], "caution": "Some of these results are doubtful; see the notes after them.", "structure": {"cell": {"a": 4.647, "b": 18.718, "c": 12.581}, "sites": [["Ba", "4a", 0, 0.1148, 0], ["Ba", "4a", 0, 0.126, 0.3817], ["Sn", "4a", 0, 0.4404, 0.2368], ["Sb", "4a", 0, 0.2187, 0.665], ["Se", "4a", 0, 0.0402, 0.6462], ["Se", "4a", 0, 0.2865, 0.0279], ["Se", "4a", 0, 0.3107, 0.3238], ["Se", "4a", 0, 0.3562, 0.6883], ["Se", "4a", 0, 0.4976, 0.9196]], "relaxed_in": "r²SCAN+rVV10", "starting_structure": "a calculated one from the Alexandria database"}, "values": {"plasma_frequency_eV": 2.18, "rms_fermi_velocity_1e5_m_per_s": 5.68, "resistivity_times_mean_free_path_1e-16_ohm_m2": 69.9, "lowest_plasma_frequency_eV": 0.18, "highest_plasma_frequency_eV": 3.71, "resistivity_times_mean_free_path_along_best_axis_1e-16_ohm_m2": 25.5, "resistivity_times_mean_free_path_along_worst_axis_1e-16_ohm_m2": null}, "ground_state": {"method": "r²SCAN+rVV10", "program": "dft", "energy_above_hull_meV_per_atom": 35, "magnetic_order": "none"}, "notes_on_the_results": {"notes": ["The plasma frequency is 3.71 eV along a, 0.69 along c and 0.18 along b, with a root mean square of 2.18. On their own k-mesh, these sums have 0.17 states per eV and atom at the Fermi level.", "The resistivity times λ is 25.5 × 10⁻¹⁶ Ω m² along a, 282 along c and 6400 along b, with a harmonic mean of 69.9. A product of over 999 isn't given as a value, since it is only rough, and the k-mesh's noise can make it far too low.", "A plasma frequency under 0.2 eV may be mostly the k-mesh's noise.", "Its free electrons move almost only along one direction. Such a metal often opens a gap by a Peierls distortion, which needs a larger cell or less symmetry than the relaxation allows."]}, "run_times": {"this_property": ["r²SCAN+rVV10 single point with band energies, 5 runs (18 atoms, 120 k-points): from 32 s (bands at 34 k-points) to 2.9 min (bands at 320 k-points) on 16 vCPUs, summing to 7.6 min.", "BoltzTraP2, band interpolation and Boltzmann transport, 3 runs (18 atoms, 4 bands): from 3 s (88 irreducible k-points) to 4 s (204 irreducible k-points) on 4 vCPUs (Intel Xeon), summing to 11 s.", "Together these used 2.0 vCPU-hours."]}}